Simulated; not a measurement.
{"formula": "PbSnTe2", "space_group": "R3m", "property": "point defect", "of": {"defect": "Pb on Sn's site"}, "method": {"name": "r²SCAN+rVV10 supercell at one k-point, searched from several starting structures in PBEsol, corrected for its size, and set against HSE06's band edges", "program": "VASP 6.6.1, with our DFT code for the band edges and the permittivity, and pydefect 0.10.1 for the correction", "known_error": "This sort of defect wasn't checked systematically, but donors' levels deeper than 0.1 eV were 0.4 eV from measured ones on average, and anion vacancies' 0.6 eV; formation energies were 0.5 eV off for Schottky and Frenkel pairs, nearly all in halides, and a like calculation of neutral oxygen vacancies was 0.8 eV off."}, "notes": ["Charges from +2 to −2 were calculated, in a supercell of 48 atoms whose images lie 12.2 Å apart. There, at one mean-value k-point, away from Γ, VASP relaxed 15 defect structures with PBEsol, and then, with r²SCAN+rVV10, the best at each charge that the defect held. A relaxation stops, often at its first step in the second functional, once it is predicted to gain under 4 meV more in the first or 8 meV in the second, and that gain is counted. One that runs out of steps may have up to 50 meV left. The size correction (after Kumagai and Oba) uses a static permittivity of 37 to 45 by axis.", "An electron that might trap itself beside it wasn't sought. Only the nearest neighbours are listed, so longer bonds may be left out.", "The remaining notes are on the crystal's structure and ground state.", "Without spin–orbit coupling, the gap in r²SCAN+rVV10 of a compound of Pb, Bi or Po can be far wider than the real one, as it is in PbTe and Bi₂Te₃.", "With spin–orbit coupling a gap in r²SCAN+rVV10 is usually too narrow, so it needn't be nearer the real one than the gap without."], "caution": "Some of these results are doubtful; see the notes after them.", "structure": {"cell": {"a": 4.42, "c": 24.235}, "sites": [["Pb", "3a", 0, 0, 0], ["Sn", "3a", 0, 0, 0.172], ["Te", "3a", 0, 0, 0.5937], ["Te", "3a", 0, 0, 0.7713]], "relaxed_in": "r²SCAN+rVV10", "starting_structure": "a calculated one from the Alexandria database"}, "values": {"host_band_gap_eV": 0.53, "stable_charges": [0], "further_charges_may_be_stable": true, "transition_levels": [], "formation_energy_with_fermi_level_at_valence_band_top_eV": {"0": 0.01}, "formation_energy_with_fermi_level_in_mid_gap_eV": 0.01, "growth_for_these_energies": {"favours_the_defect": "most", "chemical_potentials_from_elements_at_0_K_eV": {"Pb": -0.98, "Sn": -0.57}, "in_equilibrium_with": ["the phases into which the crystal would decompose, in its place", "solid PbTe from the Materials Project", "solid SnTe from the Materials Project"]}}, "ground_state": {"method": "r²SCAN+rVV10", "program": "our DFT code", "energy_above_hull_meV_per_atom": 58, "magnetic_order": "none"}, "notes_on_the_results": {"notes": ["Aligned by the mean electrostatic potential, HSE06's valence-band top lies 0.09 eV below r²SCAN+rVV10's, and its conduction-band bottom 0.10 eV above r²SCAN+rVV10's, whose gap is 0.34 eV with the supercell's settings. Spin–orbit coupling is left out, and may narrow that gap by up to about 1 eV. Unless it is said below, a deep level stays put while those edges move, so its depth changes by that edge's shift.", "At a charge of 0, it has 6 Te at 3.10 to 3.38 Å, where Sn had 6 Te at 3.03 to 3.33 Å. At a charge of −2, it has 6 Te at 3.14 to 3.34 Å, where Sn had 6 Te at 3.03 to 3.33 Å.", "These energies put the crystal 58 meV per atom above its competing phases of other formulas, so it is taken as level with them, which narrows the chemical potentials' range or fixes them.", "The last two electrons at a charge of −2 were also put into the perfect crystal, with their distortion, and relaxed as the defect was. Their level there is 0.43 eV above the valence-band top. The defect's own level can't be set directly against that, since its size correction puts the whole charge at the guest. With the guest and the pair corrected as two point charges instead, the defect binds each electron about as deeply as the perfect crystal does. The crystal may also hold a deeper pair of another kind, which wasn't sought.", "These further numbers aren't settled. A state at a charge of −1 isn't counted, since some of the charge is in a band. If it is counted, then by r²SCAN+rVV10's own states, at 0, −1 and −2, the metastable (−1/−2) lies 0.21 eV below the conduction-band bottom. A carrier in a wide orbital is counted from its band edge there, and moves with it from r²SCAN to HSE06. The energy of so spread an electron depends on the cell. At its one k-point, the perfect crystal's lowest empty level lies 0.02 eV above the conduction-band bottom.", "At a charge of −2 the last two electrons are bound hardly more deeply, if at all, than a pair that the perfect crystal holds by itself. So they may well be the host's, and that charge isn't counted. Whether a charge more negative than 0 is stable isn't known, since that turns on an energy that this method can't give.", "These numbers aren't settled, and are only for information. With the Fermi level at the valence-band top, the formation energy came out at 0.83 eV at a charge of −2. Counted from the valence-band top, the runs put the level (0/−2) at 0.41 eV.", "No growth is in equilibrium with so unstable a crystal. Its own atoms' chemical potentials are on average 0.06 eV higher than those that are used, and one element's may be many times that, which would shift the formation energies, but not the levels.", "The remaining notes are on the crystal's structure and ground state.", "Another structure of this formula, one from the Materials Project in space group R-3m, lies 53 meV per atom below the crystal."]}, "run_times": {"this_property": ["Our DFT code, r²SCAN single point, 2 runs (4 atoms): 5 s (75 k-points) and 8 s (338 k-points) on 4 vCPUs (AMD EPYC).", "Our DFT code, r²SCAN single point with band energies, 5 runs (4 atoms, 196 k-points): from 5 s (bands at 4 k-points) to 13 s (bands at 99 k-points) on 4 vCPUs (AMD EPYC), summing to 41 s.", "Our DFT code, HSE06 single point with band energies (4 atoms, 108 k-points, bands at 9 k-points): 86 s on 16 vCPUs (AMD EPYC).", "Our DFT code, r²SCAN DFPT Γ-point phonons, permittivity and Born charges with their ground state (4 atoms, 196 k-points, 784-point k-mesh for the density and further k-points of its own for the field's response): 44 s on 16 vCPUs (AMD EPYC).", "pydefect, finite-size charge corrections, 16 runs: 3 to 6 s each on 4 vCPUs (AMD EPYC), summing to 53 s.", "Its runs, timed or not, include those on the perfect crystal, and any on an element, but not those behind its hull of competing phases."]}}